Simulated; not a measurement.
{"formula": "Rb6IF12", "space_group": "R-3", "property": "relaxed structure and formation energy", "method": {"name": "r²SCAN", "program": "dft", "known_error": "On oxides and halides in our tests, it missed measured formation enthalpies by 0.07 eV per atom and volumes by 1% on average. Its competing phases and elements may have used any of our builds. Put on one zero, their energies agreed within 0.13 meV per atom in nine of ten, but about one magnetic run in fifty ended in another state."}, "notes": ["A learned potential took the relaxation's first steps, and DFT finished it. No distortion of lower symmetry was looked for, except any that an order of spins or orbitals brings, so the crystal may be unstable against one.", "The values with spin–orbit coupling rest on a further run, with no atom moved and the spins started along c. All the others leave it out.", "The hull is built from a list of measured and predicted phases of these elements, in the same method. Most of those were relaxed by a learned potential and then loosely by DFT, which in a few left the potential's cell as it was.", "A label such as F1 counts that element's sites, in the structure's order.", "The formation energy is relative to bcc Rb, solid I₂ and F₂ molecules.", "Our list of phases has no other structure of this formula, so none was compared.", "r²SCAN can choose the wrong magnetic order, or give one to a crystal that really has none."], "caution": "Some of these results are doubtful; see the notes after them.", "values": {"formation_energy_eV_per_atom": -2.32, "energy_above_hull_meV_per_atom": 112, "cohesive_energy_eV_per_atom": 3.18, "band_gap_eV": 0.07, "gap_is_direct": true, "least_direct_gap_eV": 0.07, "density_g_per_cm3": 3.07, "volume_Å3_per_atom": 24.68, "magnetic_order": "ferromagnetic", "kind_of_order_is_decided_in_this_method": false, "net_moment_μB_per_formula_unit": 1.0, "formation_energy_with_spin_orbit_eV_per_atom": -2.315, "band_gap_with_spin_orbit_eV": 0.07, "dimensions_of_bonding": 3, "is_polar": false, "nearest_neighbours_Å": {"I–F": 2.0, "Rb–F": 2.64}, "neighbours": {"Rb": "6 F (4 at 2.64 to 2.74 and 2 at 3.08 to 3.31 Å) [1 more F at 3.71 Å]", "I": "6 F at 2.00 Å [IF₆ octahedron]", "F1": "4 Rb (2 at 2.64 and 2 at 2.74 Å)", "F2": "1 I at 2.00 Å and 2 Rb at 3.08 and 3.31 Å"}, "lowest_mixture_of_other_formulas": [{"formula": "RbF", "space_group": "Fm-3m", "share_of_atoms": 0.421, "formation_energy_eV_per_atom": -2.87, "structure_is_from": "the Materials Project"}, {"formula": "Rb3IF8", "space_group": "P6_3mc", "share_of_atoms": 0.316, "formation_energy_eV_per_atom": -2.378, "structure_is_by_analogy": true}, {"formula": "RbIF8", "space_group": "P4/nmm", "share_of_atoms": 0.263, "formation_energy_eV_per_atom": -1.797, "structure_is_by_analogy": true}], "energy_above_that_mixture_meV_per_atom": 112}, "structure": {"cell": {"a": 12.046, "c": 11.197}, "sites": [["Rb", "18f", 0.026, 0.2361, 0.6402], ["I", "3a", 0, 0, 0], ["F", "18f", 0.0196, 0.226, 0.3958], ["F", "18f", 0.0226, 0.1466, 0.8987]], "relaxed_in": "r²SCAN", "before_relaxation": {"source": "a calculated one from the Alexandria database", "space_group": "R-3", "cell": {"a": 12.13, "c": 11.501}, "sites": [["Rb", "18f", 0.0267, 0.2368, 0.6394], ["I", "3a", 0, 0, 0], ["F", "18f", 0.0203, 0.2273, 0.3984], ["F", "18f", 0.0296, 0.1491, 0.9003]]}}, "notes_on_the_results": {"notes": ["The relaxed crystal is itself among the listed phases, one from Alexandria.", "The magnetic order is undecided, since the lowest states are too close to rank with confidence.", "The band gap is direct, at the zone-boundary point k = (0.5, 0.5, 0). Both edges of the gap belong to the minority spin. The conduction bands are as low at Γ, to within 0.01 eV. Here k is in the reciprocal axes of the conventional cell.", "Spin–orbit coupling changes the gap by at most a third, and on average narrows the direct gaps by under a third of the least one, so the bands are taken not to be inverted by it.", "In r²SCAN, a gap as narrow as this crystal's is often half the real one, or less."]}, "run_times": {"relaxation_and_ground_state": ["The learned potential PET-MAD, first guess at the structure, which DFT may not use (19 atoms): 9 s on 4 vCPUs (AMD EPYC).", "r²SCAN single point, 2 runs (19 atoms): 22 s (54 k-points, light settings) and 29 s (3×3×3 k-mesh, spin-polarised) on 4 vCPUs (Intel Xeon).", "r²SCAN single point, 14 runs (spin-polarised): from 5 s (38 atoms, 3×3×3 k-mesh, light settings) to 68 s (38 atoms, 112 k-points) on 16 vCPUs, summing to 5.5 min.", "r²SCAN relaxation (19 atoms, 100 k-points, spin-polarised, 5 steps): 34 s on 16 vCPUs (AMD EPYC).", "r²SCAN single point with band energies, 3 runs (19 atoms, spin-polarised): from 7 s (81 k-points, bands at 15 k-points) to 43 s (224 k-points, bands at 109 k-points) on 16 vCPUs, summing to 90 s.", "r²SCAN+SOC single point with band energies, 2 runs (19 atoms, 81 k-points): 20 s (bands at 15 k-points) and 55 s (with a search for the band edges over many further k-points) on 16 vCPUs.", "Together these used 2.4 vCPU-hours."]}}